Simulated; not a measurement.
{"formula": "Pb(SeO3)2", "space_group": "P2_1/c", "property": "Seebeck coefficient against doping and temperature", "of": {"carriers": "electrons"}, "method": {"name": "Boltzmann equation at a constant relaxation time, on HSE06's bands with spin–orbit coupling, as our own script fitted them to its levels and r²SCAN's", "program": "The DFT code and BoltzTraP2 26.3.1", "known_error": "In our only tests with gaps over 1 eV in r²SCAN, on three oxides and TiCoSb, whose gaps reach 2.2 eV, it fell short of all 14 measured coefficients, typically by a third. Our checks add no k-points between the lines that a note describes, so a value can occasionally be off by several times what they show, above all where many bands cross near an edge, as in a supercell."}, "notes": ["Each mass is that of one parabolic band with as many electrons and the same conductivity or Seebeck coefficient.", "The values without an axis are for grains of all orientations side by side. In so low a symmetry the axes are the conductivity's principal ones, which are found anew at each doping and temperature.", "While one sign of carrier conducts, the coefficient depends on how the relaxation time changes with energy, and not on its length. The second set of values has scattering in proportion to the density of states, which in doped crystals missed measurements by more, nearly always falling short, and sometimes had the wrong sign.", "The highest power factor is sought among the dopings of 10¹⁷ to 10²¹ per cm³ that give the coefficient the carriers' own sign, and leave the Fermi level within 0.5 eV of the gap.", "Doping only moves the Fermi level in the static crystal's bands, which is crude at 10²¹ per cm³. Phonon drag and polarons are left out, and whether the crystal can be so doped or so heated isn't calculated.", "The remaining notes are on the crystal's structure and ground state.", "The gap in r²SCAN is typically 20 to 30% too narrow, by our tests."], "structure": {"cell": {"a": 4.866, "b": 8.874, "c": 7.18, "beta": 110.12}, "sites": [["Pb", "2a", 0, 0, 0], ["Se", "4e", 0.363, 0.1537, 0.6893], ["O", "4e", 0.0824, 0.062, 0.7308], ["O", "4e", 0.276, 0.1618, 0.2086], ["O", "4e", 0.3685, 0.6526, 0.58]], "relaxed_in": "r²SCAN", "starting_structure": "a calculated one from the Materials Project"}, "values": {"net_doping_per_cm3": [1e+18, 1e+19, 1e+20, 1e+21], "seebeck_coefficient_microvolt_per_K": {"300 K": [-524, -328, -149, -37], "600 K": [-616, -418, -227, -73], "900 K": [-667, -469, -274, -101]}, "seebeck_coefficient_with_scattering_by_density_of_states_microvolt_per_K": {"300 K": [-474, -278, -106, -24], "600 K": [-567, -370, -183, -48], "900 K": [-621, -423, -231, -70]}, "seebeck_coefficient_by_axis_microvolt_per_K": {"best conducting": {"300 K": [-528, -332, -152, -38], "600 K": [-620, -422, -230, -74], "900 K": [-670, -472, -277, -102]}, "second": {"300 K": [null, null, null, -38], "600 K": [-619, -421, -229, -74], "900 K": [-670, -472, -277, -104]}, "third": {"300 K": [null, null, null, -26], "600 K": [null, null, null, -49], "900 K": [null, null, null, null]}}, "conductivity_over_relaxation_time_1e18_per_ohm_m_s": {"300 K": [0.04, 0.4, 3.9, 34], "600 K": [0.038, 0.38, 3.7, 33], "900 K": [0.036, 0.36, 3.6, 33]}, "conductivity_over_relaxation_time_by_axis_1e18_per_ohm_m_s": {"best conducting": {"300 K": [0.06, 0.6, 6.0, 54], "600 K": [0.058, 0.58, 5.8, 54], "900 K": [0.057, 0.56, 5.6, 52]}, "second": {"300 K": [null, null, null, 41], "600 K": [0.044, 0.44, 4.4, 40], "900 K": [0.043, 0.43, 4.2, 40]}, "third": {"300 K": [null, null, null, 6.7], "600 K": [null, null, null, 6.4], "900 K": [null, null, null, null]}}, "fermi_level_above_the_conduction_band_bottom_eV": {"300 K": [-0.09, -0.03, 0.05, 0.26], "600 K": [-0.24, -0.12, 0.01, 0.26], "900 K": [-0.41, -0.23, -0.04, 0.24]}, "conductivity_mass_in_electron_masses": {"300 K": [0.7, 0.7, 0.72, 0.83], "600 K": [0.74, 0.74, 0.75, 0.84], "900 K": [0.78, 0.78, 0.79, 0.86]}, "seebeck_mass_in_electron_masses": {"300 K": [1.3, 1.3, 1.3, 1.2], "600 K": [1.3, 1.3, 1.3, 1.2], "900 K": [1.3, 1.3, 1.3, 1.2]}, "highest_power_factor_over_relaxation_time_1e10_W_per_m_K2_s": {"300 K": 8.8, "600 K": 23, "900 K": 37}, "doping_at_that_power_factor_per_cm3": {"300 K": 1e+20, "600 K": 3e+20, "900 K": 5e+20}, "seebeck_coefficient_at_that_power_factor_microvolt_per_K": {"300 K": -132, "600 K": -146, "900 K": -153}, "gap_of_these_bands_eV": 2.71}, "ground_state": {"method": "r²SCAN", "program": "dft", "energy_above_hull_meV_per_atom": 94, "magnetic_order": "none"}, "notes_on_the_results": {"notes": ["The bands are r²SCAN's, corrected by a fit to HSE06's own levels at 37 k-points. Near the edges the fit misses a point that is left out of it by about 6 meV, on average.", "The bands have a gap of 2.71 eV, against a gap of 1.90 eV in r²SCAN with spin–orbit coupling.", "Within 0.3 eV of their bottom, the conduction bands have minima at a point near k = (0.32, 0, −0.65) (2 valleys). Here k is in the reciprocal axes of the conventional cell. Valleys with a barrier of under 15 meV between them count as one. Where two bands cross, the interpolation can make the crossing look like a valley.", "The sums count the calculated bands' states within 1.2 eV of the band edges, with BoltzTraP2's limit on the Fermi function's argument (fd._FD_XMAX) set to 60. For the second set, our script finds the mean squared velocity at each energy in bins of 0.005 meV, on up to eight randomly shifted k-meshes.", "BoltzTraP2 interpolated the bands from 906 k-points that symmetry leaves distinct, and misses further points near the edges by about 1 meV. The crystal's lattice planes lie up to 8.9 Å apart, so each k-point near a band edge was put on a line of 12 across the zone, at right angles to those planes. As a check, the sums were repeated with lines of half as many, and with a Fourier series that is smoother from one line to the next, each time with other random shifts. That changes the given tables of Seebeck coefficients and conductivities by 5% or less, with a coefficient's size taken as at least 86 μV/K and at most 500. Any that it changes by over 5%, or doesn't give, is null, as is an axis's coefficient wherever its conductivity is. So is any mass or power factor that rests on one, or itself changes by over 10%, or whose best doping isn't settled."]}, "run_times": {"this_property": ["r²SCAN+SOC single point with band energies, 14 runs (18 atoms, 40 k-points): from 10 s (bands at 7 k-points) to 2.9 min (bands at 96 k-points) on 16 vCPUs, summing to 14 min.", "Gaussian-process model of a hybrid's correction to the bands, 3 runs: 3 to 4 s each on 4 vCPUs (Intel Xeon), summing to 10 s.", "HSE06+SOC single point with band energies, 2 runs (18 atoms, 12 k-points, light settings): 2.5 min (bands at 12 k-points) and 2.8 min (bands at 18 k-points) on 16 vCPUs (AMD EPYC).", "BoltzTraP2, band interpolation and Boltzmann transport, 3 runs (18 atoms, 10 bands): from 13 s (906 irreducible k-points) to 23 s (647 irreducible k-points) on 4 vCPUs (AMD EPYC), summing to 56 s.", "BoltzTraP2, band interpolation and search for valleys (18 atoms, 10 bands, 336 irreducible k-points): 5 s on 4 vCPUs (AMD EPYC).", "Together these used 5.2 vCPU-hours."]}}